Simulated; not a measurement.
{"formula": "Sc3Fe", "space_group": "Immm", "property": "electric field gradients and quadrupole couplings", "method": {"name": "r²SCAN", "program": "dft", "known_error": "In our tests on 74 crystals, none a known magnet or with a U, 83 quadrupole couplings lay typically 10% from the measured ones, but small ones can be far off, and in four salts with nearly degenerate d orbitals Fe's Mössbauer splittings were mostly 1.6 to 3 times too large."}, "notes": ["The gradients are for atoms at rest. Vzz is the tensor's principal value of largest size. A coupling is the size of eQVzz/h, for the isotope's tabulated quadrupole moment Q (Stone, IAEA, INDC(NDS)-0833, 2021). A site's number counts its element's sites in the structure's order.", "The gradients are those of the magnetic state, whose order, uneven filling of the orbitals or slight distortion can give a site a gradient or an asymmetry that the structure's symmetry forbids. Where it makes a site's atoms differ, the largest is given. An NQR line leaves out the hyperfine field of that order, which would split it.", "The remaining notes are on the crystal's structure and ground state.", "r²SCAN puts the magnetic metals Cr, Fe and Co too low in energy beside many of their compounds, so one that has been made can seem unstable, most of all where that element is among its competing phases.", "r²SCAN can give a metal moments that are too large, or that the real one lacks, and can choose the wrong order."], "caution": "Some of these results are doubtful; see the notes after them.", "values": {"sites": {"Sc1": {"Vzz_1e21_V_per_m2": -3.15, "asymmetry": 0.21, "Vzz_axis": "at 34° to its shortest bond (to Fe)", "isotope": "45Sc", "quadrupole_coupling_size_MHz": 16.7, "highest_NQR_line_MHz": 3.57}, "Sc2": {"Vzz_1e21_V_per_m2": 2.51, "asymmetry": 0.46, "Vzz_axis": "along b", "isotope": "45Sc", "quadrupole_coupling_size_MHz": 13.3, "highest_NQR_line_MHz": 2.79}, "Fe": {"Vzz_1e21_V_per_m2": 2.55, "asymmetry": 0.95}}}, "structure": {"cell": {"a": 3.286, "b": 5.006, "c": 9.978}, "sites": [["Sc", "2a", 0, 0, 0], ["Sc", "4j", 0.5, 0, 0.2963], ["Fe", "2c", 0.5, 0.5, 0]], "relaxed_in": "r²SCAN", "starting_structure": "a calculated one from the Alexandria database"}, "ground_state": {"method": "r²SCAN", "program": "dft", "energy_above_hull_meV_per_atom": 123, "magnetic_order": "antiferromagnetic"}, "notes_on_the_results": {"notes": ["At Fe, a coarser mesh of k-points may change the gradient by up to a quarter, or by 0.04 × 10²¹ V/m² where it is small.", "Where the asymmetry is near 1, Vzz's sign and axis say little.", "The remaining notes are on the crystal's structure and ground state.", "Another structure of this formula, one built by analogy in space group Pnma, lies 27 meV per atom below the crystal.", "In its magnetic order, a distortion strains the crystal by up to 0.7% and shifts atoms by up to 0.02 Å, which is averaged out in the structure that is given."]}, "run_times": {"this_property": ["r²SCAN single point with electric field gradients, 2 runs (8 atoms, spin-polarised): 48 s (1,200 k-points) and 1.8 min (2,904 k-points) on 16 vCPUs (AMD EPYC)."]}}